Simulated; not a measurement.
{"formula": "GeS2", "space_group": "P4_2/nmc", "property": "point defect", "of": {"defect": "S vacancy"}, "method": {"name": "r²SCAN+rVV10 supercell at one k-point, searched from several starting structures in PBEsol, corrected for its size, and set against HSE06's band edges", "program": "VASP 6.6.1, with our DFT code for the band edges and the permittivity, and pydefect 0.10.1 for the correction", "known_error": "Seven anion vacancies' levels were 0.6 eV from measured ones on average; formation energies were 0.5 eV off for Schottky and Frenkel pairs, nearly all in halides, and a like calculation of neutral oxygen vacancies was 0.8 eV off."}, "notes": ["Charges from +2 to −2 were calculated, in a supercell of 48 atoms whose images lie 9.8 Å apart. There, at one mean-value k-point, away from Γ, VASP relaxed twelve defect structures with PBEsol, and then, with r²SCAN+rVV10, the best at each charge that the defect held. A relaxation stops, often at its first step in the second functional, once it is predicted to gain under 4 meV more in the first or 8 meV in the second, and that gain is counted. One that runs out of steps may have up to 50 meV left. The size correction (after Kumagai and Oba) uses a static permittivity of 5.2 to 10.1 by axis.", "The remaining notes are on the crystal's structure and ground state.", "A real form can lie above another if it is made at high pressure or temperature. DFT can also misrank two forms, as r²SCAN puts rutile above anatase, and hcp Co above bcc.", "The gap in r²SCAN+rVV10 is typically 20 to 30% too narrow, by our tests."], "caution": "The crystal's structure or ground state is in some doubt; see the notes after the results.", "structure": {"origin_choice": 2, "cell": {"a": 3.476, "c": 11.006}, "sites": [["Ge", "2a", 0.75, 0.25, 0.75], ["S", "4d", 0.25, 0.25, 0.1221]], "relaxed_in": "r²SCAN+rVV10", "starting_structure": "a calculated one from the Materials Project"}, "values": {"host_band_gap_eV": 2.26, "stable_charges": [0, -1], "transition_levels": [{"charges": "0/-1", "above_valence_band_eV": 1.57, "below_conduction_band_eV": 0.69}], "formation_energy_with_fermi_level_at_valence_band_top_eV": {"0": 0.95, "-1": 2.52, "-2": 4.79}, "formation_energy_with_fermi_level_in_mid_gap_eV": 0.95, "growth_for_these_energies": {"favours_the_defect": "most", "chemical_potentials_from_elements_at_0_K_eV": {"S": -0.56}, "in_equilibrium_with": ["elemental Ge"]}, "opposite_growth": {"chemical_potentials_from_elements_at_0_K_eV": {"S": 0.0}, "in_equilibrium_with": ["elemental S"], "adds_to_formation_energy_eV": 0.56}, "unpaired_electrons": {"0": 0, "-1": 1}, "capture_of_a_carrier": {"charge_before": -1, "captures": "hole", "zero_phonon_line_eV": 1.57, "relaxation_energy_eV": 0.32, "mean_phonon_energy_meV": 34, "huang_rhys_factor": 9.5, "classical_barrier_to_nonradiative_capture_eV": 1.22, "emission_peak_if_radiative_eV": 1.25, "emission_width_at_300_K_eV": 0.32}}, "ground_state": {"method": "r²SCAN+rVV10", "program": "our DFT code", "energy_above_hull_meV_per_atom": 26, "magnetic_order": "none"}, "notes_on_the_results": {"notes": ["Aligned by the mean electrostatic potential, HSE06's valence-band top lies 0.46 eV below r²SCAN+rVV10's, and its conduction-band bottom 0.25 eV above r²SCAN+rVV10's, whose gap is 1.56 eV with the supercell's settings. Unless it is said below, a deep level stays put while those edges move, so its depth changes by that edge's shift.", "At a charge of 0, its 2 nearest Ge (at first 2.24 Å away) move about 0.2 Å inwards. At a charge of −1, with one unpaired electron and 67% of the atoms' spin on two Ge and two S, its 2 nearest Ge (at first 2.24 Å away) move about 0.25 Å inwards.", "At a charge of −1 the defect can capture a hole from the valence-band top, which frees 1.57 eV. The atoms then move, by 2.6 amu^½ Å in mass-weighted distance, and give 0.32 eV to phonons, so the emission peaks at 1.25 eV. Of that relaxation, 0.11 eV is the correction for the cell's size, mostly for the ions' polarisation beyond it. The motion and its forces are only those within the cell. By the forces that set off that motion, the phonons' mean energy is 34 meV, and so the Huang–Rhys factor is 9.5. That makes the band 0.24 eV wide at half its height in the cold, and 0.32 eV at 300 K. The two states' parabolas cross 1.2 eV up, which is the classical barrier to capture without light. Any error in HSE06's gap passes into these energies. Stiff modes rule the phonons' mean energy, so the Huang–Rhys factor is a lower bound. In our tests in GaN, this method's emission peaks were 0.15 to 0.9 eV too low.", "The remaining notes are on the crystal's structure and ground state.", "The crystal lies 26 meV per atom above another structure of this formula, a measured one (COD 1528803) in space group I-42d, whose strongest bonds, judged by their lengths, form a three-dimensional network."]}, "run_times": {"this_property": ["Our DFT code, r²SCAN single point, 2 runs (6 atoms): 6 s (64 k-points) and 7 s (288 k-points) on 4 vCPUs (AMD EPYC).", "Our DFT code, r²SCAN single point with band energies, 2 runs (6 atoms, 64 k-points): 7 s (bands at 21 k-points) and 8 s (bands at 67 k-points) on 4 vCPUs (AMD EPYC).", "Our DFT code, HSE06 single point with band energies (6 atoms, 98 k-points, bands at 4 k-points): 30 s on 16 vCPUs (AMD EPYC).", "Our DFT code, r²SCAN single point with band energies (6 atoms, 144 k-points, bands at 4 k-points): 6 s on 4 vCPUs (AMD EPYC).", "Our DFT code, r²SCAN DFPT Γ-point phonons, permittivity and Born charges with their ground state (6 atoms, 128 k-points, 432-point k-mesh for the density and further k-points of its own for the field's response): 29 s on 16 vCPUs (AMD EPYC).", "pydefect, finite-size charge corrections, 12 runs: 2 to 3 s each on 4 vCPUs, summing to 28 s.", "Its runs, timed or not, include those on the perfect crystal, and any on an element, but not those behind its hull of competing phases."]}}